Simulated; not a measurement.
{"fragment": "SiH2I", "formula": "SiH2I", "covered_by": "F*, 18 in the cell, or 14.5 a nm²", "face": "tetragonal MoSi₂(112)", "about": "Part of a network of reactions for the thermal atomic layer deposition of MoSi2 on itself. The slab was cut from the crystal at rev-vdW-DF2's lattice (a = 3.215, c = 7.867 Å), and is 8.3 Å thick, with its lowest 57% of atoms held and Si outermost. In rev-vdW-DF2 it had the lowest surface energy of 19 endings of 9 low-index faces that aren't polar, each in its smallest cell, at chemical potentials midway between those of the film's equilibria with its two neighbouring solids. In rev-vdW-DF2's tests of this slab with Cl, CO and an adatom, a finer k-mesh than the energies' moved an energy of adsorption by up to 0.02 eV (1.8%), a wider cell (where the site was the same) by 0.03 eV (2.3%), and more held layers by 0.09 eV (7.4%), where the percentages are of those energies' mean size. Its outer atoms shift off their symmetric places, in patterns that lie within 0.02 eV a cell of one another. The film is taken to be this form of the crystal, though it may grow in another, or be amorphous.", "method": "Plane-wave PAW DFT in our DFT code. rev-vdW-DF2 made the structures and vibrations, from starts that learned potentials proposed, and r²SCAN+rVV10, optB88-vdW and RPBE are single points on those structures. optB88-vdW is close kin to rev-vdW-DF2, so their agreement shows little. RPBE has no dispersion, so it binds large fragments too weakly, to the slab and to each other. A star marks what is adsorbed. Energies are electronic, with no zero-point energy unless they say so. PET-MAD ran with D3 dispersion. The slab is Mo24Si60, with its lowest 48 atoms held, in a cell of 1.24 nm² by 25 Å, with a dipole correction. Its k-mesh is 2×2 shifted for structures and 3×3 for energies, which are extrapolated from a Gaussian smearing of 0.2 eV. Each energy had a search for lower electronic states. rev-vdW-DF2's also tested for a magnet, and the other methods have spin only where it found one. In a bond or a structure the slab's atoms are marked (s) and the layer's (l), and z is from the slab's highest atom under the layer alone. Atoms count as bonded within 1.22 times the sum of their covalent radii plus 0.1 Å, and hollows of different stacking aren't told apart. Wavenumbers are with the slab held still, so by the reduced mass the stretch of a bond to one of its atoms is too low, by up to about half where that atom is much the lighter. The layer is held still too, so the stretch of a heavy atom's bond to one of its light atoms can be several times too low. The layer's copies are spectators, and whatever the equation names is added to them. Every structure has that same count, which stay whole on the slab but are arranged anew, and its energy is taken against the layer alone, as its own search arranged it, which needn't be the lowest way. What is added can squeeze the spectators into the rest of a small cell, which can cost more than on a wide face at this coverage. Only a metal atom that is added, bare or in a complex, may bond to spectators, and not if one of its ligands is their like. Any other bond to one counts as another species, and so as another step. Whether such a layer would form, or last at a process's temperature, isn't tested here.", "the_layer_alone_in_rev-vdW-DF2": {"copies_by_their_bonds": {"F to 1 Si": 13, "F to 1 Mo and 1 Si": 3, "F to 2 Si": 2}, "it_rebuilds_the_face": "It moves atoms of the slab by up to about 1.5 Å."}, "known_errors": ["Against 9 binding energies of H, O and small molecules on Ru, Rh and Ir, derived from measurements, the mean absolute error was 0.33 eV (29% of the mean size) in rev-vdW-DF2, 0.49 (43%) in r²SCAN+rVV10, 0.33 (29%) in optB88-vdW and 0.29 (25%) in RPBE. In rev-vdW-DF2, all of them were too strong. RPBE's error is mostly that of NH₃ and two alkanes, which it binds too weakly or not at all. In rev-vdW-DF2, 7 differences between them of over 0.2 eV (0.61 on average) were 25% off, and 100% had the right sign. So rev-vdW-DF2 missed our pass mark (0.2 eV and 25%, with differences under 50% off and 85% right in sign). Trends between faces are barely tested. No measured case had a halogen, a precursor or a large ligand, or was on Mo or a compound.", "That check is of clean faces. Among spectators only two values were checked, water's binding among O on Ru and CO's barrier to burning among O on Rh (with 0.44 of a layer, against the measured 0.5), and the mean absolute error was 0.18 eV (20% of the mean size) in rev-vdW-DF2, 0.33 (37%) in r²SCAN+rVV10, 0.18 (21%) in optB88-vdW and 0.27 (30%) in RPBE. These are too few for a pass.", "A lower arrangement may exist. A fragment that is no step's reactant has seldom had such a start.", "Of 161 random states and tops on covered faces, a search twice as long from another seed found one lower by over 0.1 eV for 29 (18%), by 1.12 eV at most, and only a higher one for 25. It found one for 1 of the 2 that had none.", "In 14 random cases with no spin in the narrower cells, VASP's r²SCAN+rVV10 gave the saddles' heights over their two ends within 0.008 eV of this program's on average (1.0% of their mean size), and 0.04 eV at worst."], "search": "The learned potential PET-MAD relaxed 124 starts, and then 64 changes to the lowest. Some were set aside, as one of the slab's atoms left its site (31 starts); it bonded to a spectator (23 starts); a spectator rose out of contact with the slab (2 starts); it broke up (1 start). Another learned potential relaxed the lowest again. DFT relaxed 5 of the proposed structures.", "reaction": "SiH4(g) + HI(g) → SiH2I* + 1.5 H2(g)", "its_energy_eV": {"covered": {"rev-vdW-DF2": -0.71, "r²SCAN+rVV10": -1.04, "optB88-vdW": -0.83, "RPBE": 0.42, "range": "1.46 eV, 195% of their mean size (0.33 eV without RPBE)", "signs": "differ, but only by RPBE's"}, "clean": {"rev-vdW-DF2": -1.71, "r²SCAN+rVV10": -1.82, "optB88-vdW": -1.77, "RPBE": -1.13}}, "rise_from_the_clean_face_eV": {"rev-vdW-DF2": 1.0, "r²SCAN+rVV10": 0.78, "optB88-vdW": 0.94, "RPBE": 1.55, "range": "0.77 eV, 72% of their mean size (0.22 eV without RPBE)", "signs": "agree"}, "in_rev-vdW-DF2": {"bonded": "Si to 1 Si", "bonded_on_the_clean_face": "Si to 1 Si", "bonds_to_the_slab_Å": {"Si1–Si(s)": [2.41]}, "own_bonds_Å": {"Si1–H2": 1.49, "Si1–H3": 1.49, "Si1–I4": 2.44}, "bader_charge_e": 0.24, "bader_charges_e": {"Si1": 1.9, "H2": -0.61, "H3": -0.59, "I4": -0.46}, "work_function_eV": {"the_layer_alone": 6.87, "with_it": 6.27}, "wavenumbers_cm-1": "8 36 61 129 248 374 437 626 728 888 2173 2193", "to_the_nearest_spectators_Å": ["H2–F(l) 2.46", "H3–F(l) 2.67", "Si1–F(l) 3.11"], "structure_Å": "Si1 0.00 0.00 1.88; H2 -0.89 -1.19 1.93; H3 -0.76 1.21 2.28; I4 1.84 -0.37 3.43; Si(s) 0.59 0.22 -0.45; F(l) -1.62 -2.45 -0.05; F(l) -2.35 2.95 1.02; F(l) 0.49 2.93 0.96"}, "notes_on_the_results": {"doubts": ["SiH2I*, with the layer, moves an atom of the slab by about 1.3 Å, so it doesn't simply lie on the face as that was cut."]}, "run_times": ["a search for a fragment's layers with the learned potential PET-MAD (113 atoms): 2,383 s on 16 vCPUs (AMD EPYC).", "anneals by molecular dynamics, and relaxations with a learned potential, and not DFT (102 atoms): 85 s on one shared H100.", "relaxations with a learned potential, and not DFT, 2 runs (102 to 106 atoms): 2 to 3 s each on one shared H100.", "rev-vdW-DF2 relaxation of a slab in our DFT code, 10 runs (102 to 106 atoms): 60 to 178 s each on 16 vCPUs (AMD EPYC, Intel Xeon).", "rev-vdW-DF2 single point on a slab in our DFT code, with a search for lower electronic states, 3 runs (102 to 106 atoms): 19 to 873 s each on 16 vCPUs (AMD EPYC, Intel Xeon).", "a search for a fragment's poses with the learned potential PET-MAD (88 atoms): 178 s on 16 vCPUs (AMD EPYC).", "a search for a fragment's poses among spectators with the learned potential PET-MAD (106 atoms): 1,196 s on 16 vCPUs (Intel Xeon).", "r²SCAN+rVV10 single point on a slab in our DFT code, with a search for lower electronic states, 2 runs (102 to 106 atoms): 132 to 290 s each on 16 vCPUs (AMD EPYC, Intel Xeon).", "optB88-vdW single point on a slab in our DFT code, with a search for lower electronic states, 2 runs (102 to 106 atoms): 37 to 119 s each on 16 vCPUs (AMD EPYC, Intel Xeon).", "RPBE single point on a slab in our DFT code, with a search for lower electronic states, 2 runs (102 to 106 atoms): 23 to 53 s each on 16 vCPUs (AMD EPYC, Intel Xeon).", "rev-vdW-DF2 force constants of an adsorbate by finite differences in our DFT code (106 atoms): 276 s on 16 vCPUs (AMD EPYC)."]}